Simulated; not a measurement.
{"formula": "Y2MnFeGe2C", "space_group": "Cm", "property": "plasma frequency and Fermi velocity", "method": {"name": "r²SCAN", "program": "The DFT code and BoltzTraP2 26.3.1", "known_error": "In our tests on 28 metals, its plasma frequencies missed the measured ones by 13% in the median and were mostly too high, most of all in the magnets Fe and FeSn, at 1.7 and 2.6 times the measured."}, "notes": ["BoltzTraP2 interpolated the bands from 466 irreducible k-points. The sums over the Fermi surface are at 300 K, without spin–orbit coupling. The plasma frequency is Drude's, unscreened. All electrons are taken to have one mean free path λ, which isn't calculated. Correlations that make electrons heavier are left out.", "These are the figures of the magnetic order that is given, and can change much with that order.", "The remaining notes are on the crystal's structure and ground state.", "r²SCAN puts the magnetic metals Cr, Fe and Co too low in energy beside many of their compounds, so one that has been made can seem unstable, most of all where that element is among its competing phases.", "r²SCAN can give a metal moments that are too large, or that the real one lacks, and can choose the wrong order."], "caution": "The crystal's structure or ground state is in some doubt; see the notes after the results.", "structure": {"cell": {"a": 10.893, "b": 3.963, "c": 6.926, "beta": 127.74}, "sites": [["Y", "2a", 0, 0, 0], ["Y", "2a", 0.121, 0, 0.5745], ["Mn", "2a", 0.3629, 0, 0.1981], ["Fe", "2a", 0.7578, 0, 0.3731], ["Ge", "2a", 0.4024, 0, 0.5905], ["Ge", "2a", 0.7086, 0, 0.974], ["C", "2a", 0.5643, 0, 0.2903]], "relaxed_in": "r²SCAN", "starting_structure": "a calculated one from the Open Quantum Materials Database"}, "values": {"plasma_frequency_eV": 1.86, "rms_fermi_velocity_1e5_m_per_s": 2.35, "resistivity_times_mean_free_path_1e-16_ohm_m2": 35.5, "lowest_plasma_frequency_eV": 1.74, "highest_plasma_frequency_eV": 2.06, "resistivity_times_mean_free_path_along_best_axis_1e-16_ohm_m2": 28.5, "resistivity_times_mean_free_path_along_worst_axis_1e-16_ohm_m2": 45.9, "spin_polarisation_of_current_percent": 37}, "ground_state": {"method": "r²SCAN", "program": "dft", "energy_above_hull_meV_per_atom": 15, "magnetic_order": "ferrimagnetic", "kind_of_order_is_decided_in_this_method": false}, "notes_on_the_results": {"notes": ["The plasma frequency is 2.06 eV along b, 1.77 at 14° from the normal to the bc plane and 1.74 at 14° from c, with a root mean square of 1.86.", "The resistivity times λ is 28.5 × 10⁻¹⁶ Ω m² along b, 36.3 at 3° from c and 45.9 at 3° from the normal to the bc plane, with a harmonic mean of 35.5.", "The mean plasma frequency is 1.54 eV for the majority spin and 1.04 eV for the minority spin, which add in squares. In these sums the two spins have 0.24 and 0.16 states per eV and atom, with root-mean-square velocities of 2.51 and 2.09 × 10⁵ m/s. With one relaxation time, the current's spin polarisation is 37%, in favour of the majority spin.", "The remaining notes are on the crystal's structure and ground state.", "The magnetic order is undecided, since the lowest states are too close to rank with confidence."]}, "run_times": {"this_property": ["r²SCAN single point with band energies, 3 runs (7 atoms, 900 k-points, spin-polarised): from 40 s (bands at 320 k-points) to 54 s (bands at 466 k-points) on 16 vCPUs (AMD EPYC), summing to 2.3 min.", "BoltzTraP2, band interpolation and Boltzmann transport, 2 runs (7 atoms, 7 bands): 3 s (186 irreducible k-points) and 4 s (466 irreducible k-points) on 4 vCPUs (AMD EPYC).", "Together these used 37 vCPU-minutes."]}}